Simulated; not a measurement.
{"formula": "Mg3W2Al18", "space_group": "Fd-3m", "property": "relaxed structure and formation energy", "method": {"name": "r²SCAN", "program": "dft", "known_error": "On alloys and other crystals with few anions or none in our tests, it missed measured formation enthalpies by 0.05 eV per atom and volumes by 1.5% on average. Its competing phases and elements may have used one too. Put on one zero, their energies agreed within 0.13 meV per atom in nine of ten, but about one magnetic run in fifty ended in another state."}, "notes": ["A learned potential took the relaxation's first steps, and DFT finished it. No distortion of lower symmetry was looked for, except any that an order of spins or orbitals brings, so the crystal may be unstable against one.", "The values with spin–orbit coupling rest on a further run, with no atom moved. All the others leave it out.", "The hull is built from a list of measured and predicted phases of these elements, in the same method. Most of those were relaxed by a learned potential and then loosely by DFT, which in a few left the potential's cell as it was.", "In our tests the cohesive energies of 22 transition metals missed by 0.4 eV per atom on average, and a compound carries its elements' errors in proportion.", "The states at the Fermi level are averaged over about 0.1 eV.", "A label such as Mg1 counts that element's sites, in the structure's order.", "The formation energy is relative to hcp Mg, bcc W and fcc Al.", "Our list of phases has no other structure of this formula, so none was compared."], "values": {"formation_energy_eV_per_atom": -0.107, "energy_above_hull_meV_per_atom": 0, "cohesive_energy_eV_per_atom": 3.83, "band_gap_eV": 0.0, "states_at_fermi_level_per_eV_per_atom": 0.24, "unenhanced_sommerfeld_coefficient_mJ_per_K2_per_mol_of_atoms": 0.56, "density_g_per_cm3": 3.97, "volume_Å3_per_atom": 16.83, "magnetic_order": "none", "formation_energy_with_spin_orbit_eV_per_atom": -0.101, "band_gap_with_spin_orbit_eV": 0.0, "states_at_fermi_level_with_spin_orbit_per_eV_per_atom": 0.24, "dimensions_of_bonding": 3, "is_polar": false, "nearest_neighbours_Å": {"W–Al": 2.59, "Al–Al": 2.69, "Mg–Al": 3.11, "Mg–Mg": 3.16}, "neighbours": {"Mg1": "4 Mg at 3.16 Å and 12 Al at 3.20 Å", "Mg2": "12 Al at 3.11 Å and 2 Mg at 3.16 Å", "W": "12 Al (6 at 2.59 and 6 at 2.84 Å) [icosahedron]", "Al1": "2 W at 2.59 Å and 10 Al (2 at 2.69, 4 at 2.85 and 4 at 2.93 Å)", "Al2": "8 Al at 2.69 to 2.97 Å, 1 W at 2.84 Å and 3 Mg (2 at 3.11 and 1 at 3.20 Å)"}, "lowest_mixture_of_other_formulas": [{"formula": "WAl5", "space_group": "P6_322", "share_of_atoms": 0.522, "formation_energy_eV_per_atom": -0.18, "structure_is_from": "the Materials Project"}, {"formula": "MgAl2", "space_group": "P6_3/mmc", "share_of_atoms": 0.391, "formation_energy_eV_per_atom": -0.012, "structure_is_from": "the Materials Project"}, {"formula": "Al", "share_of_atoms": 0.087}], "energy_above_that_mixture_meV_per_atom": -8}, "structure": {"origin_choice": 2, "cell": {"a": 14.577}, "sites": [["Mg", "8a", 0.125, 0.125, 0.125], ["Mg", "16c", 0, 0, 0], ["W", "16d", 0.5, 0.5, 0.5], ["Al", "48f", 0.4829, 0.125, 0.125], ["Al", "96g", 0.0588, 0.0588, 0.3235]], "relaxed_in": "r²SCAN", "before_relaxation": {"source": "a calculated one from the Materials Project", "space_group": "Fd-3m", "origin_choice": 2, "cell": {"a": 14.563}, "sites": [["Mg", "8a", 0.125, 0.125, 0.125], ["Mg", "16c", 0, 0, 0], ["W", "16d", 0.5, 0.5, 0.5], ["Al", "48f", 0.4822, 0.125, 0.125], ["Al", "96g", 0.0589, 0.0589, 0.3234]]}}, "notes_on_the_results": {"notes": ["The relaxed crystal is itself among the listed phases, one from the Materials Project, and the Materials Project or the COD lists a sample in its space group.", "No moments survive from a start with parallel spins.", "With spin–orbit coupling it has no gap, as the last band that the electrons could fill and the next overlap by at least 0.08 eV. Without it there is none, as they overlap by at least 0.06 eV. The two overlaps come from different k-points, so a change in them needn't all be the coupling's."]}, "run_times": {"relaxation_and_ground_state": ["The learned potential PET-MAD, first guess at the structure, which DFT may not use (46 atoms): 14 s on 4 vCPUs (Intel Xeon).", "r²SCAN single point (46 atoms, 16 k-points, spin-polarised): 27 s on 4 vCPUs (AMD EPYC).", "r²SCAN single point, 3 runs (46 atoms): from 8 s (4×4×4 k-mesh, light settings) to 10 s (4×4×4 k-mesh, spin-polarised, light settings) on 16 vCPUs (AMD EPYC), summing to 27 s.", "r²SCAN relaxation, 2 runs (46 atoms, 4 steps): 11 s (4×4×4 k-mesh) and 14 s (5×5×5 k-mesh) on 16 vCPUs (AMD EPYC).", "r²SCAN single point with band energies (46 atoms, 4×4×4 k-mesh, bands at 32 k-points): 17 s on 16 vCPUs (AMD EPYC).", "r²SCAN single point with density of states (46 atoms, 3×3×3 k-mesh, 6×6×6 k-mesh for the density of states): 11 s on 16 vCPUs (AMD EPYC).", "r²SCAN+SOC single point with density of states (46 atoms, 3×3×3 k-mesh, 6×6×6 k-mesh for the density of states): 3.0 min on 16 vCPUs (AMD EPYC).", "r²SCAN+SOC single point with band energies (46 atoms, 3×3×3 k-mesh, bands at 8 k-points): 22 s on 16 vCPUs (AMD EPYC).", "Together these used 78 vCPU-minutes."]}}